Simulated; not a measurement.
{"formula": "LiNbO2", "space_group": "P6_3/mmc", "property": "shifts of the vibrations at Γ with pressure", "method": {"name": "harmonic modes at Γ, from force constants by perturbation theory in r²SCAN, in cells with 2% less and more volume, with the shape and atoms relaxed", "program": "The DFT code, with our own scripts for the modes and their slopes", "known_error": "In our tests on 14 insulators without moments, half of 62 measured slopes, all under 10 cm⁻¹ per GPa, were met within 0.4, and nine in ten within 1.1."}, "notes": ["A Grüneisen parameter is −d ln ν/d ln V, and a slope is that times the frequency over the bulk modulus, both at zero pressure and 0 K.", "In our tests, two codes' Grüneisen parameters differed by up to 0.15 for lines above 170 cm⁻¹, and mostly by up to 0.4 for those from 90 to 150, and none under 90 was compared. For a line near 90 cm⁻¹ that pressure softens fast, they were −5.9 and −4.4.", "Polar modes are taken at their transverse frequencies.", "The remaining notes are on the crystal's structure and ground state.", "The gap in r²SCAN is typically 20 to 30% too narrow, by our tests."], "values": {"highest_mode_slope_cm-1_per_GPa": 3.5, "highest_mode_gruneisen_parameter": 0.78, "least_gruneisen_parameter_of_modes_from_50_cm-1": 0.66, "modes": [{"frequency_cm-1": 71, "symmetry": "E2g", "allowed_in": "Raman", "gruneisen_parameter": 3.8, "slope_cm-1_per_GPa": 1.7, "kinetic_energy_and_motion": "Nb 77%, O 23%"}, {"frequency_cm-1": 227, "symmetry": "E1u", "allowed_in": "infrared", "gruneisen_parameter": 4.57, "slope_cm-1_per_GPa": 6.6, "kinetic_energy_and_motion": "Li 94%; stretches Li–O"}, {"frequency_cm-1": 413, "symmetry": "A2u", "allowed_in": "infrared", "gruneisen_parameter": 2.88, "slope_cm-1_per_GPa": 7.5, "kinetic_energy_and_motion": "Li 89%; stretches Li–O"}, {"frequency_cm-1": 418, "symmetry": "E1g", "allowed_in": "Raman", "gruneisen_parameter": 1.14, "slope_cm-1_per_GPa": 3.0, "kinetic_energy_and_motion": "O 100%; stretches Nb–O"}, {"frequency_cm-1": 444, "symmetry": "E1u", "allowed_in": "infrared", "gruneisen_parameter": 1.15, "slope_cm-1_per_GPa": 3.2, "kinetic_energy_and_motion": "O 76%, Nb 24%; stretches Nb–O"}, {"frequency_cm-1": 448, "symmetry": "E2g", "allowed_in": "Raman", "gruneisen_parameter": 1.13, "slope_cm-1_per_GPa": 3.2, "kinetic_energy_and_motion": "O 77%, Nb 23%; stretches Nb–O"}, {"frequency_cm-1": 630, "symmetry": "A2u", "allowed_in": "infrared", "gruneisen_parameter": 0.66, "slope_cm-1_per_GPa": 2.6, "kinetic_energy_and_motion": "O 66%, Nb 29%; stretches Nb–O"}, {"frequency_cm-1": 643, "symmetry": "A1g", "allowed_in": "Raman", "gruneisen_parameter": 0.77, "slope_cm-1_per_GPa": 3.1, "kinetic_energy_and_motion": "O 100%; stretches Nb–O"}, {"frequency_cm-1": 689, "symmetry": "B2u", "allowed_in": "neither Raman nor infrared", "gruneisen_parameter": 0.97, "slope_cm-1_per_GPa": 4.2, "kinetic_energy_and_motion": "O 67%, Li 33%; stretches Li–O"}, {"frequency_cm-1": 715, "symmetry": "B1g", "allowed_in": "neither Raman nor infrared", "gruneisen_parameter": 0.78, "slope_cm-1_per_GPa": 3.5, "kinetic_energy_and_motion": "O 79%, Nb 21%; stretches Nb–O"}], "other_modes_as_cm-1_and_gruneisen_parameter": [[145, 2.0], [218, 4.38], [413, 1.21], [500, 0.93]], "bulk_modulus_GPa": 158, "percent_change_of_axes_for_1_percent_of_volume": {"a": 0.24, "c": 0.52}}, "structure": {"cell": {"a": 2.903, "c": 10.436}, "sites": [["Li", "2a", 0, 0, 0], ["Nb", "2c", "1/3", "2/3", 0.25], ["O", "4f", "1/3", "2/3", 0.6232]], "relaxed_in": "r²SCAN", "starting_structure": "a measured one from the Crystallography Open Database"}, "ground_state": {"method": "r²SCAN", "program": "dft", "energy_above_hull_meV_per_atom": 0, "magnetic_order": "none"}, "notes_on_the_results": {"notes": ["A separate calculation of its harmonic spectrum, by frozen waves, found no imaginary mode at its own wavevectors."]}, "run_times": {"this_property": ["r²SCAN relaxation in a fixed cell, 5 runs (8 atoms, 676 k-points): from 10 s (1 step) to 22 s (3 steps) on 4 vCPUs (Intel Xeon), summing to 79 s.", "r²SCAN DFPT Γ-point phonons with their ground state, 3 runs (8 atoms, 243 k-points): 13 to 15 s each on 16 vCPUs (AMD EPYC), summing to 42 s.", "Together these used 16 vCPU-minutes."]}}